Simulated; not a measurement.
{"formula": "TlBa2Cu2AmO7", "space_group": "Pmm2", "property": "magnetic ground state among collinear orders", "method": {"name": "r²SCAN", "program": "dft", "known_error": "On compounds of Ce, Yb and the actinides in our tests, it told rightly whether a magnet has a net moment or is an antiferromagnet in 29 of 41, and gave moments to 30 of 43 that have no magnetic order."}, "notes": ["The moments are spins alone, and a site's is that within a sphere whose radius is about 0.4 of its atom's shortest bond.", "The values with spin–orbit coupling rest on a further run, with no atom moved and the spins started along c. All the others leave it out.", "Nearly all the compounds of Am from which the hull is built are copies of like elements' compounds, so a missing competing phase is likelier than usual.", "r²SCAN binds monovalent Cu in oxides too weakly against divalent Cu and the metal, by about 0.1 eV for each Cu atom in our test against measurement. So it makes Cu₂O unstable against CuO and Cu, though the real one is stable.", "A partly filled 5f shell has several states in r²SCAN, and a calculation can end in one that is up to 0.1 eV per atom above the lowest, with another gap and another ranking of the magnetic orders. In our tests against measurement, r²SCAN bound trivalent americium too weakly, by about 0.8 eV for each Am atom, and tetravalent by 0.4. So it can make americium divalent where it really isn't.", "The moments on americium are the spins alone, without the orbital moment. In trivalent americium, the usual kind, the orbital moment cancels the spin, so americium may really have no moment.", "The fillings of the 5f orbitals in these states weren't compared, so some of the difference between them may not be a coupling of the spins.", "r²SCAN puts the filled 5f levels of americium too high and the empty ones too low, which can close a gap.", "Without a U, r²SCAN can turn an insulating oxide or halide with moments into a metal.", "r²SCAN can give a metal moments that are too large, or that the real one lacks, and can choose the wrong order."], "caution": "Some of these results are doubtful; see the notes after them.", "values": {"magnetic_order": "antiferromagnetic", "kind_of_order_is_decided_in_this_method": true, "net_moment_μB_per_formula_unit": 0.0, "site_moments_μB": {"Cu": [0.42, -0.42], "Am": [5.36, -5.36]}, "with_spin_orbit": {"sizes_of_spin_moments_μB": {"Cu": 0.38, "Am": 5.13}}, "without_it_on_the_same_k_points": {"sizes_of_spin_moments_μB": {"Cu": 0.42, "Am": 5.37}}, "list_of_orders": [{"order": "the ground state's order (spins opposed in half of the Am–Cu pairs at 3.18 Å, none of the Cu–Cu pairs at 3.21 Å, all at 3.87 Å, all at 3.91 Å and all at 9.38 Å)", "energy_meV_per_magnetic_atom": -40}, {"order": "spins opposed in half of the Am–Cu pairs at 3.18 Å, none of the Cu–Cu pairs at 3.21 Å, all at 3.87 Å, all at 3.91 Å and none at 9.38 Å", "energy_meV_per_magnetic_atom": -40}, {"order": "spins opposed in half of the Am–Cu pairs at 3.18 Å, all of the Cu–Cu pairs at 3.21 Å, all at 3.87 Å, all at 3.91 Å and all at 9.38 Å", "energy_meV_per_magnetic_atom": -38}, {"order": "parallel spins (no moment on Cu)", "energy_meV_per_magnetic_atom": 0}]}, "structure": {"cell": {"a": 3.881, "b": 12.58, "c": 3.904}, "sites": [["Tl", "1a", 0, 0, 0], ["Ba", "2h", 0.5, 0.2061, 0.4415], ["Cu", "2g", 0, 0.3706, 0.9417], ["Am", "1d", 0.5, 0.5, 0.4422], ["O", "1c", 0.5, 0, 0.3338], ["O", "2g", 0, 0.1659, 0.9255], ["O", "2g", 0, 0.3825, 0.4417], ["O", "2h", 0.5, 0.383, 0.9429]], "relaxed_in": "r²SCAN", "starting_structure": "a guess, made by putting other elements into another crystal's structure, with its cell estimated from like compounds, by learned potentials and a fit to DFT's volumes"}, "ground_state": {"method": "r²SCAN", "program": "dft", "energy_above_hull_meV_per_atom": 31}, "notes_on_the_results": {"notes": ["By their coarse meshes of k-points, the list's energies can be several meV off.", "Spins are opposed in all of the Am–Am pairs at 3.88 Å and in all at 3.90 Å. The spins form alternating (111) layers, 2.7 Å apart. The pairs that O bridges at over 140° are Cu–O–Cu at 3.88 Å (171°) and 3.90 Å (171°), all opposed.", "This is the lowest state found from 16 collinear starts. The list's distances and energies, per Am, are from rougher runs with fewer k-points, on the structure relaxed from parallel spins. With the two compared states relaxed and with the full k-points, this state lies 47 meV per Am below parallel spins. The list leaves out further states, from −38 up.", "Spin–orbit coupling takes the ground state's density of states at the Fermi level from 0.19 to 0.29 per eV per atom."]}}